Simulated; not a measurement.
{"material": "amorphous Y₇₀Zr₁₉Si₁₁ oxide", "family": "amorphous high-κ oxides", "design": {"base": "Y", "second": "Si", "second_percent": 11, "third": "Zr", "third_percent": 19, "fourth": null, "fourth_percent": 0, "nitrogen": 0}, "nominal_atomic_percent": {"O": 62.26, "Si": 4.15, "Y": 26.42, "Zr": 7.17}, "method": "One cell of this glass, which learned potentials quenched from the melt and DFT then relaxed. One cell's values scatter about the glass's. Springs kept the hot anions from pairing. So fast a quench leaves more disorder than a real glass has, and the composition may really crystallise or unmix. VASP then calculated the cells in r²SCAN+rVV10 at one k-point, without spin. A cell counts as relaxed if no force is over 0.15 eV/Å. A learned potential proposes how the ions follow a strain or a field, and directions in which it slides are pinned. That can leave one cell's modulus a fifth too high. The moduli are Voigt's averages, an upper bound. Neighbours are counted within 1.32 times the cation's usual distance to its three nearest anions, and their means are over the cations. The mean bond length averages each kind of bond's median. The formation energy is from the elements' crystals and molecules, whose runs had their own cutoff and k-meshes, with no correction. The electrons' responses are plain r²SCAN's. The spectrum is of independent electrons on a finer mesh, with the empty bands raised by HSE06's shift. Tauc's line is fitted where α is 30,000 to 200,000 per cm, and no gap is given where it ends well below the cells' lowest transitions. The index is at 633 nm, from ε∞ in a finite field, with that spectrum's dispersion.", "check_against_measurements": {"summary": "Against measurements on dense films and bulk glasses of oxides and oxynitrides, this method's mean error, and its root-mean-square error in a change, were: density 1% low and 5% (45 cases); Young's modulus 18% low and 21% (29 cases); index 1% high and 3% (34 cases); dielectric constant κ 3% low and 37% (76 cases); Tauc gap 13% low and 23% (31 cases, and 1 with no value). Over amorphous materials of all sorts, they were 1% high and 2% for 50 bond lengths, and 1% high and 13% for 53 coordination numbers. No formation energy or thermal conductivity was compared.", "properties": {"density": {"bar": "met", "least_change_taken_as_resolved": "12%"}, "Young's modulus": {"bar": "missed, with an error in a change of 21% (23% among films), against a bar of 11% and 64% for predicting no change", "least_change_taken_as_resolved": "26%"}, "refractive index": {"bar": "missed, with an error in a change of 4.1% among films, against a bar of 3.5% and 19% for predicting no change", "least_change_taken_as_resolved": "7%"}, "dielectric constant κ": {"bar": "missed, with an error in a change of 37% (45% among films), against a bar of 15% and 90% for predicting no change", "least_change_taken_as_resolved": "57%"}, "Tauc gap": {"bar": "missed, with an error in a change of 23%, against a bar of 9% and 39% for predicting no change", "least_change_taken_as_resolved": "26%"}, "mean bond length": {"bar": "missed, with an error in a change of 2.7% among films, against a bar of 2% and 22% for predicting no change", "least_change_taken_as_resolved": "4%"}, "mean coordination number": {"bar": "missed, with an error in a change of 13% (15% among films), against a bar of 10% and 69% for predicting no change", "least_change_taken_as_resolved": "17%"}}}, "atoms_in_the_cell": {"O": 61, "Si": 4, "Y": 26, "Zr": 7}, "density_g_per_cm3": 5.167, "youngs_modulus_gpa": 131.548, "mean_coordination": 6.324, "mean_bond_length_angstrom": 2.237, "formation_energy_ev_per_atom": -3.751, "static_dielectric_constant": 23.374, "refractive_index": 2.007, "tauc_gap_ev": 5.554, "bulk_modulus_gpa": 90.634, "shear_modulus_gpa": 52.281, "electronic_dielectric_constant": 3.915, "hse06_gap_between_levels_at_gamma_ev": 5.481, "failures": [], "structure_from_the_learned_potential": {"cubic_cell_side_angstrom": 10.921, "positions_angstrom": {"O": [[6.307, 3.124, 0.407], [2.852, 10.602, 7.71], [7.406, 3.284, 7.41], [9.593, 6.863, 3.905], [8.761, 9.208, 7.822], [2.542, 10.08, 5.235], [0.102, 5.052, 1.933], [4.913, 7.496, 4.583], [10.667, 6.031, 10.163], [4.394, 8.122, 0.469], [1.935, 2.371, 7.738], [0.154, 9.071, 10.73], [6.713, 0.499, 7.974], [8.263, 7.165, 0.44], [10.526, 3.354, 4.165], [1.953, 2.932, 10.659], [10.417, 5.489, 6.155], [2.786, 4.977, 9.105], [7.38, 9.207, 4.475], [2.26, 7.537, 10.048], [1.328, 10.474, 1.81], [3.695, 5.303, 0.938], [8.525, 9.828, 10.733], [9.026, 1.501, 9.283], [8.8, 0.885, 2.297], [8.894, 4.077, 10.767], [4.614, 5.79, 7.162], [2.201, 4.966, 6.362], [10.223, 1.813, 6.78], [5.601, 8.836, 8.946], [9.904, 9.305, 2.572], [5.986, 0.458, 10.724], [8.188, 4.347, 2.557], [6.27, 6.671, 2.23], [3.194, 8.143, 7.124], [5.179, 1.096, 4.013], [1.375, 7.401, 1.825], [3.892, 2.002, 1.571], [0.111, 7.734, 7.941], [1.981, 2.315, 4.935], [6.175, 10.135, 2.163], [4.926, 10.126, 6.217], [1.267, 2.481, 2.473], [0.096, 0.709, 4.189], [7.273, 4.967, 5.033], [4.685, 2.456, 8.798], [7.772, 2.556, 4.549], [10.332, 9.546, 5.276], [0.155, 10.904, 8.283], [8.098, 0.3, 5.856], [3.137, 5.29, 3.891], [8.509, 5.948, 8.78], [5.796, 5.385, 9.701], [7.499, 7.2, 6.437], [4.564, 3.108, 5.926], [5.789, 3.661, 3.105], [10.862, 1.426, 0.399], [2.771, 10.64, 10.493], [1.578, 7.331, 4.962], [3.297, 8.94, 2.737], [10.36, 4.087, 8.536]], "Si": [[0.713, 2.173, 3.955], [7.22, 3.89, 3.801], [9.518, 4.997, 9.602], [3.409, 9.644, 6.526]], "Y": [[7.001, 5.272, 0.712], [9.261, 3.591, 6.123], [6.48, 9.104, 0.367], [0.896, 5.718, 7.916], [4.158, 6.792, 2.452], [4.685, 0.096, 9.103], [6.729, 5.386, 7.465], [7.043, 2.245, 9.449], [1.218, 0.767, 6.382], [0.67, 5.464, 4.208], [6.749, 9.165, 7.01], [3.823, 3.022, 3.807], [0.27, 2.138, 9.193], [10.008, 7.12, 1.796], [6.138, 1.394, 1.878], [7.221, 7.029, 4.149], [4.269, 6.932, 9.313], [1.648, 5.533, 0.358], [9.889, 3.149, 1.782], [9.361, 8.047, 9.61], [1.128, 9.196, 3.742], [6.252, 1.667, 5.988], [4.994, 9.822, 3.881], [1.409, 9.226, 8.841], [4.216, 3.578, 10.705], [9.73, 7.66, 6.151]], "Zr": [[2.086, 1.296, 0.946], [3.421, 6.501, 5.605], [8.937, 10.54, 4.105], [3.419, 3.649, 7.488], [9.986, 10.558, 0.932], [9.056, 0.323, 7.694], [2.462, 8.899, 0.815]]}}, "structure_relaxed_by_dft": {"cubic_cell_side_angstrom": 10.908, "positions_angstrom": {"O": [[6.293, 3.115, 0.412], [2.846, 10.593, 7.707], [7.398, 3.275, 7.394], [9.593, 6.854, 3.903], [8.754, 9.187, 7.801], [2.534, 10.072, 5.223], [0.106, 5.036, 1.937], [4.905, 7.493, 4.577], [10.649, 6.027, 10.166], [4.39, 8.118, 0.467], [1.938, 2.365, 7.729], [0.153, 9.045, 10.73], [6.715, 0.498, 7.974], [8.249, 7.156, 0.438], [10.51, 3.354, 4.166], [1.938, 2.964, 10.672], [10.407, 5.479, 6.157], [2.794, 4.962, 9.091], [7.368, 9.2, 4.489], [2.254, 7.514, 10.04], [1.314, 10.46, 1.814], [3.714, 5.306, 0.922], [8.516, 9.815, 10.714], [9.015, 1.493, 9.294], [8.793, 0.9, 2.287], [8.867, 4.068, 10.758], [4.598, 5.79, 7.159], [2.197, 4.96, 6.34], [10.208, 1.811, 6.796], [5.601, 8.813, 8.92], [9.873, 9.29, 2.573], [5.977, 0.45, 10.716], [8.183, 4.357, 2.554], [6.268, 6.691, 2.224], [3.186, 8.134, 7.109], [5.17, 1.105, 4.004], [1.377, 7.385, 1.83], [3.884, 1.995, 1.568], [0.116, 7.722, 7.939], [1.981, 2.314, 4.94], [6.191, 10.112, 2.17], [4.921, 10.13, 6.209], [1.265, 2.474, 2.473], [0.082, 0.713, 4.189], [7.27, 4.966, 5.029], [4.684, 2.446, 8.771], [7.75, 2.547, 4.529], [10.317, 9.545, 5.273], [0.152, 10.879, 8.278], [8.078, 0.299, 5.857], [3.121, 5.291, 3.877], [8.499, 5.939, 8.756], [5.799, 5.355, 9.681], [7.498, 7.185, 6.422], [4.571, 3.132, 5.901], [5.773, 3.694, 3.09], [10.858, 1.418, 0.395], [2.764, 10.628, 10.479], [1.568, 7.33, 4.964], [3.296, 8.938, 2.726], [10.355, 4.081, 8.533]], "Si": [[0.713, 2.174, 3.956], [7.208, 3.893, 3.792], [9.502, 4.989, 9.595], [3.403, 9.639, 6.516]], "Y": [[6.976, 5.258, 0.721], [9.246, 3.588, 6.112], [6.477, 9.073, 0.368], [0.902, 5.706, 7.914], [4.153, 6.792, 2.449], [4.697, 0.084, 9.082], [6.713, 5.378, 7.442], [7.036, 2.254, 9.438], [1.203, 0.76, 6.38], [0.682, 5.451, 4.204], [6.753, 9.158, 6.968], [3.817, 3.02, 3.786], [0.269, 2.128, 9.18], [10.003, 7.098, 1.788], [6.136, 1.39, 1.875], [7.232, 7.027, 4.14], [4.271, 6.918, 9.311], [1.649, 5.508, 0.361], [9.873, 3.134, 1.781], [9.345, 8.035, 9.593], [1.117, 9.183, 3.74], [6.238, 1.668, 5.989], [4.989, 9.816, 3.872], [1.416, 9.207, 8.835], [4.205, 3.569, 10.679], [9.732, 7.649, 6.143]], "Zr": [[2.08, 1.29, 0.938], [3.415, 6.501, 5.601], [8.927, 10.546, 4.097], [3.419, 3.644, 7.468], [9.974, 10.54, 0.929], [9.035, 0.317, 7.698], [2.453, 8.89, 0.815]]}}, "run_times": ["melt and quench on the learned potential PET-MAD-S 1.6 (with VASP's single points, to correct its pressure), 6 runs (98 atoms): 5,315 to 9,457 s each on 4 vCPUs (AMD EPYC).", "r²SCAN+rVV10 relaxation in VASP, 6 runs (98 atoms): 320 to 702 s each on 16 vCPUs (AMD EPYC, Intel Xeon).", "r²SCAN response to a field in VASP, 4 runs (98 atoms): 1,148 to 1,652 s each on 16 vCPUs (AMD EPYC, Intel Xeon).", "r²SCAN+rVV10 force constants in VASP, 4 runs (98 atoms): 490 to 1,071 s each on 16 vCPUs (AMD EPYC, Intel Xeon).", "r²SCAN+rVV10 elastic constants in VASP, 6 runs (98 atoms): 664 to 1,392 s each on 16 vCPUs (AMD EPYC, Intel Xeon).", "HSE06 levels in VASP, 4 runs (98 atoms): 187 to 355 s each on 16 vCPUs (AMD EPYC).", "r²SCAN optical spectrum in VASP, 4 runs (98 atoms): 501 to 692 s each on 16 vCPUs (AMD EPYC, Intel Xeon)."]}